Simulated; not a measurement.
{"formula": "WFe4Al", "space_group": "F-43m", "property": "relaxed structure and formation energy", "method": {"name": "r²SCAN", "program": "dft", "known_error": "On magnetic metals in our tests, it missed measured formation enthalpies by 0.08 eV per atom and volumes by 2% on average. Its competing phases and elements may have used any of our builds. Put on one zero, their energies agreed within 0.13 meV per atom in nine of ten, but about one magnetic run in fifty ended in another state."}, "notes": ["A learned potential took the relaxation's first steps, and DFT finished it. No distortion of lower symmetry was looked for, except any that an order of spins or orbitals brings, so the crystal may be unstable against one.", "The values with spin–orbit coupling rest on a further run, with no atom moved and the spins started along c. All the others leave it out.", "The hull is built from a list of measured and predicted phases of these elements, in the same method. Most of those were relaxed by a learned potential and then loosely by DFT, which in a few left the potential's cell as it was.", "In our tests the cohesive energies of 22 transition metals missed by 0.4 eV per atom on average, and a compound carries its elements' errors in proportion.", "The states at the Fermi level are averaged over about 0.1 eV.", "The formation energy is relative to bcc W, ferromagnetic bcc Fe and fcc Al.", "Our list of phases has no other structure of this formula, so none was compared.", "r²SCAN puts the magnetic metals Cr, Fe and Co too low in energy beside many of their compounds, so one that has been made can seem unstable, most of all where that element is among its competing phases. In our tests, the formation energies of CoSb, Co₂P, Zr₂Co, HfCo₂, FeGe, FeSi and Cr₃Si lay about 0.1 to 0.2 eV per atom above measured ones, but those of Pt's alloys with Cr or Fe (CrPt₃, FePt, FePt₃ and Fe₃Pt) lay about as far below.", "r²SCAN can give a metal moments that are too large, or that the real one lacks, and can choose the wrong order."], "structure": {"cell": {"a": 6.718}, "sites": [["W", "4a", 0, 0, 0], ["Fe", "16e", 0.6249, 0.6249, 0.6249], ["Al", "4c", 0.25, 0.25, 0.25]], "relaxed_in": "r²SCAN", "before_relaxation": {"source": "a calculated one from the Alexandria database", "space_group": "F-43m", "cell": {"a": 6.672}, "sites": [["W", "4a", 0, 0, 0], ["Fe", "16e", 0.6253, 0.6253, 0.6253], ["Al", "4c", 0.25, 0.25, 0.25]]}}, "values": {"formation_energy_eV_per_atom": 0.039, "energy_above_hull_meV_per_atom": 171, "cohesive_energy_eV_per_atom": 5.0, "band_gap_eV": 0.0, "states_at_fermi_level_per_eV_per_atom": 0.61, "unenhanced_sommerfeld_coefficient_mJ_per_K2_per_mol_of_atoms": 1.44, "density_g_per_cm3": 9.51, "volume_Å3_per_atom": 12.63, "magnetic_order": "ferrimagnetic", "kind_of_order_is_decided_in_this_method": true, "net_moment_μB_per_formula_unit": 8.43, "formation_energy_with_spin_orbit_eV_per_atom": 0.045, "band_gap_with_spin_orbit_eV": 0.0, "states_at_fermi_level_with_spin_orbit_per_eV_per_atom": 0.64, "dimensions_of_bonding": 3, "is_polar": false, "nearest_neighbours_Å": {"Fe–Fe": 2.37, "Fe–Al": 2.78, "W–Fe": 2.79}, "neighbours": {"W": "12 Fe at 2.79 Å and 4 Al at 2.91 Å", "Fe": "6 Fe (3 at 2.37 and 3 at 2.38 Å), 3 Al at 2.78 Å and 3 W at 2.79 Å [icosahedron]", "Al": "12 Fe at 2.78 Å and 4 W at 2.91 Å"}, "lowest_mixture_of_other_formulas": [{"formula": "Fe5Al", "space_group": "C2/m", "share_of_atoms": 0.5, "formation_energy_eV_per_atom": -0.138, "structure_is_by_analogy": true}, {"formula": "Fe3Al", "space_group": "R-3m", "share_of_atoms": 0.333, "formation_energy_eV_per_atom": -0.188, "structure_is_from": "our own calculations"}, {"formula": "W", "share_of_atoms": 0.167}], "energy_above_that_mixture_meV_per_atom": 171}, "run_times": {"relaxation_and_ground_state": ["The learned potential PET-OMat, first guess at the structure, which DFT may not use (6 atoms): 9 s on 4 vCPUs (AMD EPYC).", "r²SCAN single point, 2 runs (6 atoms, spin-polarised): 15 s (432 k-points, light settings) and 17 s (5×5×5 k-mesh) on 4 vCPUs (Intel Xeon).", "r²SCAN relaxation (6 atoms, 8×8×8 k-mesh, spin-polarised, 8 steps): 24 s on 4 vCPUs (Intel Xeon).", "r²SCAN relaxation, 2 runs (12 atoms, 256 k-points, spin-polarised): 7 s (5 steps) and 9 s (7 steps) on 16 vCPUs (AMD EPYC).", "r²SCAN single point, 10 runs: from 8 s (6 atoms, 432 k-points, light settings) to 47 s (12 atoms, 216 k-points, spin-polarised, light settings) on 4 vCPUs (Intel Xeon), summing to 3.9 min.", "r²SCAN single point (12 atoms, 784 k-points, spin-polarised): 10 s on 16 vCPUs (AMD EPYC).", "r²SCAN single point with band energies (6 atoms, 11×11×11 k-mesh, bands at 108 k-points, spin-polarised): 28 s on 4 vCPUs (Intel Xeon).", "r²SCAN single point with density of states (6 atoms, 6×6×6 k-mesh, 12×12×12 k-mesh for the density of states, spin-polarised): 16 s on 4 vCPUs (Intel Xeon).", "r²SCAN+SOC single point with density of states (6 atoms, 6×6×6 k-mesh, 12×12×12 k-mesh for the density of states): 14 s on 16 vCPUs (AMD EPYC).", "Together these used 33 vCPU-minutes."]}}